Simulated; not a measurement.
{"material": "I4/mmm Pa(110) on R-3m Sb(0001)", "family": "joints between two conductors", "design": {"substrate": "Sb", "film": "Pa", "fit": 1}, "method": "One abrupt interface between two stoichiometric slabs in vacuum, at 0 K, with the film strained to the substrate. Indices are on the axes of each space group's standard setting. Each crystal was relaxed beforehand in r²SCAN+rVV10 in VASP. The learned potential PET-MAD ranked its faces and endings, and with D3 chose the arrangement, and but for magnetic metals and some other magnets set the film's thinning and inner displacements and each slab's far face, which DFT holds as they are. r²SCAN+rVV10 in our DFT code (PAW, 480 eV, dipole correction) relaxed up to 6 Å on each side of the interface, and the same atoms of each slab alone, for up to three pairs of endings. The values are those of the pair with the highest work of separation less the cost of its two cuts, which is the potential's less what the bare slabs gain in DFT.", "check_against_measurements": {"summary": "The works were compared with published values for 30 pairs. The 6 pairs of solid elements, whose values rest on estimated surface energies, were 0.27 J/m² off (root mean square), but the 24 of a metal on a carbide, nitride or boride, mostly measured as liquid drops and then raised by 28% (the median by which the solid metals' calculated surface energies exceed their liquids' measured surface tensions), were 1.3 J/m² too high on average, and their differences hardly beat predicting none (1.15 against 1.26 J/m²). The work functions of 41 faces, nearly all of elements, were 0.31 eV off, and 0.11 eV too low on average. Works between other compounds, and the distance, are unchecked. About a fifth of the library was added after this comparison: most of its magnets, ordered alloys and semimetals, every crystal of over 24 atoms, and those with Pr, Nd or a noble gas.", "properties": {"work of separation": {"bar": "missed, with an error in a change of 1.18 J/m², against a bar of 0.45 and 1.44 for predicting no change", "least_change_taken_as_resolved": "1.45 J/m²"}, "contact potential": {"bar": "missed, with an error in a change of 0.41 eV, against a bar of 0.30 and 0.82 for predicting no change", "least_change_taken_as_resolved": "0.45 eV"}}}, "warnings": ["Nothing tests how far the two crystals would react in time, or whether this interface could be grown. Other faces, endings or oxygen contents can give very different values."], "caution": "Some of these results are doubtful; see the notes after them.", "substrate": {"formula": "Sb", "space_group": "R-3m", "lattice_lengths_A": [4.33, 4.33, 11.337], "face": "(0001)", "cells_in_the_ending": 1, "outer_planes_before_relaxing": "Sb, Sb at 1.5 Å", "bare_work_function_eV": 4.26}, "film": {"formula": "Pa", "space_group": "I4/mmm", "lattice_lengths_A": [3.911, 3.911, 3.18], "face": "(110)", "cells_in_the_ending": 1, "outer_planes_before_relaxing": "Pa, Pa at 2.8 Å", "note": "The lattice lengths are the unstrained crystal's, and the bare levels the strained film's.", "bare_work_function_eV": 3.6}, "fit": "7 cells of Pa(110) on 4 of Sb(0001), with [1-1-2] along [1-210], in 64.9 Å² and 67 atoms; the film is strained by +2.9% and +2.5% in the plane and −2.5% along its normal", "values": {"work_of_separation_J_per_m2": 1.47, "shortest_distance_across_A": 3.02, "contact_potential_eV": -0.66}, "standard_errors": {}, "definitions": {"work_of_separation_J_per_m2": "The energy to part the interface into two relaxed slabs, with the film still strained.", "shortest_distance_across_A": "The shortest distance between an atom of the substrate and one of the film.", "contact_potential_eV": "The film's work function less the substrate's, on the bare faces that join."}, "search": ["the learned potential PET-MAD, with D3's dispersion, relaxed 32 placings, and has a work of separation of 1.81 J/m² for this one", "Sb ends, before relaxing and in one cell of its face, in Sb, Sb at 1.5 Å"], "other_endings": [], "bonding": "shortest distance across 3.02 Å (Pa–Sb, the film's atom first); contacts within 1.17 times their covalent radii and 0.7 Å of both atoms' shortest: Pa–Sb 26.2 per nm² at 3.02–3.59 Å", "structure": {"cell_A": [[8.659, 0.0, 0.0], [-4.33, 7.499, 0.0], [0.0, 0.0, 40.32]], "symbols": "Sb Sb Sb Sb Sb Sb Sb Sb Sb Sb Sb Sb Sb Sb Sb Sb Sb Sb Sb Sb Sb Sb Sb Sb Sb Sb Sb Sb Sb Sb Sb Sb Pa Pa Pa Pa Pa Pa Pa Pa Pa Pa Pa Pa Pa Pa Pa Pa Pa Pa Pa Pa Pa Pa Pa Pa Pa Pa Pa Pa Pa Pa Pa Pa Pa Pa Pa", "substrate_atoms": 32, "positions_from_the_learned_potential_A": [[0.0, 0.01, 7.16], [2.17, 1.25, 8.66], [0.0, 2.5, 10.98], [2.16, 3.75, 12.47], [2.16, 1.25, 14.73], [0.05, 2.46, 16.3], [8.65, 0.01, 18.32], [2.22, 1.21, 19.96], [-2.16, 3.75, 7.16], [0.0, 5.0, 8.66], [-2.16, 6.25, 10.98], [-0.0, 7.5, 12.47], [0.0, 5.0, 14.73], [-2.17, 6.26, 16.31], [6.51, 3.72, 18.04], [-0.35, 5.04, 19.96], [4.33, 0.01, 7.16], [6.5, 1.25, 8.66], [4.33, 2.5, 10.98], [6.49, 3.75, 12.47], [6.49, 1.25, 14.73], [4.28, 2.5, 16.31], [-0.02, 7.49, 18.24], [6.43, 1.4, 19.97], [2.17, 3.75, 7.16], [4.33, 5.0, 8.66], [2.17, 6.25, 10.98], [4.33, 7.5, 12.47], [4.33, 5.0, 14.73], [2.17, 6.24, 16.28], [2.12, 3.8, 18.34], [4.63, 4.83, 19.93], [1.74, 4.74, 33.16], [3.0, 5.8, 30.54], [1.77, 4.73, 27.89], [3.25, 5.54, 24.73], [2.54, 1.28, 22.99], [5.46, 0.46, 33.16], [6.71, 1.51, 30.54], [5.48, 0.44, 27.89], [6.56, 1.19, 24.92], [2.12, 4.16, 21.64], [4.84, 3.67, 33.16], [-2.57, 4.72, 30.54], [4.87, 3.66, 27.89], [6.11, 4.19, 25.38], [0.94, 6.85, 22.25], [4.22, 6.88, 33.16], [1.14, 0.44, 30.54], [4.25, 6.87, 27.89], [0.59, 0.27, 25.21], [4.99, 2.88, 22.47], [-0.73, 2.6, 33.16], [0.52, 3.65, 30.54], [-0.7, 2.59, 27.89], [0.32, 4.0, 24.8], [4.07, 7.27, 21.77], [-1.35, 5.81, 33.16], [-0.1, 6.87, 30.54], [-1.32, 5.8, 27.89], [-0.26, 6.8, 25.34], [-0.61, 2.86, 22.44], [2.36, 1.53, 33.16], [3.61, 2.58, 30.54], [2.39, 1.52, 27.89], [3.2, 2.62, 25.4], [-2.24, 5.7, 22.62]], "relaxed_positions_A": [[0.0, 0.01, 7.16], [2.17, 1.25, 8.66], [0.0, 2.5, 10.98], [2.16, 3.75, 12.47], [2.16, 1.25, 14.73], [0.02, 2.48, 16.32], [8.57, -0.06, 18.56], [2.09, 1.3, 19.83], [-2.16, 3.75, 7.16], [0.0, 5.0, 8.66], [-2.16, 6.25, 10.98], [0.0, 7.5, 12.47], [0.0, 5.0, 14.73], [-2.19, 6.23, 16.32], [6.57, 3.68, 18.19], [-0.11, 5.1, 19.94], [4.33, 0.01, 7.16], [6.5, 1.25, 8.66], [4.33, 2.5, 10.98], [6.49, 3.75, 12.47], [6.49, 1.25, 14.73], [4.32, 2.52, 16.29], [-0.05, 7.53, 18.24], [6.29, 1.27, 20.11], [2.17, 3.75, 7.16], [4.33, 5.0, 8.66], [2.17, 6.25, 10.98], [4.33, 7.5, 12.47], [4.33, 5.0, 14.73], [2.12, 6.27, 16.25], [2.21, 3.88, 18.52], [4.85, 4.78, 20.23], [1.84, 4.52, 33.12], [3.09, 5.58, 30.49], [1.87, 4.51, 27.85], [3.25, 5.56, 24.91], [2.75, 1.02, 22.76], [5.55, 0.24, 33.12], [6.8, 1.29, 30.49], [5.58, 0.23, 27.85], [6.93, 1.13, 25.02], [2.27, 4.12, 21.84], [4.93, 3.45, 33.12], [-2.48, 4.51, 30.49], [4.96, 3.44, 27.85], [6.24, 4.35, 25.24], [1.26, 6.7, 22.48], [4.31, 6.67, 33.12], [1.23, 0.22, 30.49], [4.34, 6.65, 27.85], [1.31, 0.26, 25.12], [5.1, 2.89, 22.7], [-0.64, 2.38, 33.12], [0.61, 3.43, 30.49], [-0.61, 2.37, 27.85], [0.71, 3.5, 24.9], [4.09, 7.21, 21.93], [-1.26, 5.59, 33.12], [-0.0, 6.65, 30.49], [-1.23, 5.58, 27.85], [-0.02, 6.58, 25.24], [-0.41, 2.49, 22.39], [2.46, 1.31, 33.12], [3.71, 2.36, 30.49], [2.48, 1.3, 27.85], [3.71, 2.41, 25.3], [-1.69, 5.62, 22.69]], "largest_force_eV_per_A": 0.068}, "notes_on_the_results": {"warnings": ["Sb has few states at its Fermi level, which its faces, strain or doping can therefore move, and it's calculated without spin–orbit coupling.", "Alone, the slab of Pa has rearranged, moving an atom of Pa by 1.8 Å. Its bare levels are that slab's, and the work is measured against it."]}, "run_times": ["structure search with the learned potential PET-MAD and D3 (67 atoms): 151 s on 16 vCPUs (AMD EPYC).", "r²SCAN+rVV10 relaxation of a slab in our DFT code, 4 runs (35 to 67 atoms): 376 to 3,737 s each on 16 vCPUs (Intel Xeon).", "r²SCAN+rVV10 single point of a slab in our DFT code (67 atoms): 1,237 s on 60 vCPUs (AMD EPYC).", "r²SCAN+rVV10 relaxation of a slab in our DFT code (32 atoms): 26 s on 16 vCPUs (Intel Xeon).", "r²SCAN+rVV10 single point of a slab in our DFT code (32 atoms): 136 s on 16 vCPUs (Intel Xeon).", "r²SCAN+rVV10 single point of a slab in our DFT code (35 atoms): 1,598 s on 16 vCPUs (Intel Xeon)."]}